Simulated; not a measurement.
{"formula": "HfVP", "space_group": "Pnma", "property": "shifts of the vibrations at Γ with pressure", "method": {"name": "harmonic modes at Γ, from force constants by perturbation theory in r²SCAN, in cells with 2% less and more volume, with the shape and atoms relaxed", "program": "The DFT code, with our own scripts for the modes and their slopes", "known_error": "In our only test on a metal, Sb, the slope was nearly twice the measured one, while in 14 insulators without moments, half of 62 measured slopes, all under 10 cm⁻¹ per GPa, were met within 0.4."}, "notes": ["A Grüneisen parameter is −d ln ν/d ln V, and a slope is that times the frequency over the bulk modulus, both at zero pressure and 0 K.", "In our tests, two codes' Grüneisen parameters differed by up to 0.15 for lines above 170 cm⁻¹, and mostly by up to 0.4 for those from 90 to 150, and none under 90 was compared. For a line near 90 cm⁻¹ that pressure softens fast, they were −5.9 and −4.4.", "In our tests on 20 non-magnetic metals in r²SCAN, 1.5 times the k-points along each axis changed the highest line's Grüneisen parameter by 3% or less in 18, and by 10 and 14% in the other two.", "The k-points can move a metal's low modes far: in our tests a denser mesh raised one by half in one metal, and made a large imaginary one real in another.", "The values leave out spin–orbit coupling."], "caution": "Some of these results are doubtful; see the notes after them.", "values": {"highest_mode_slope_cm-1_per_GPa": 3.7, "highest_mode_gruneisen_parameter": 1.75, "least_gruneisen_parameter_of_modes_from_50_cm-1": 1.3, "modes": [{"frequency_cm-1": 100, "symmetry": "Ag", "allowed_in": "Raman", "gruneisen_parameter": 1.9, "slope_cm-1_per_GPa": 1.0, "kinetic_energy_and_motion": "Hf 92%"}, {"frequency_cm-1": 118, "symmetry": "B3u", "allowed_in": "infrared", "gruneisen_parameter": 1.8, "slope_cm-1_per_GPa": 1.1, "kinetic_energy_and_motion": "Hf 99%"}, {"frequency_cm-1": 118, "symmetry": "B1g", "allowed_in": "Raman", "gruneisen_parameter": 1.6, "slope_cm-1_per_GPa": 1.0, "kinetic_energy_and_motion": "Hf 94%"}, {"frequency_cm-1": 134, "symmetry": "B2g", "allowed_in": "Raman", "gruneisen_parameter": 1.7, "slope_cm-1_per_GPa": 1.2, "kinetic_energy_and_motion": "Hf 97%"}, {"frequency_cm-1": 134, "symmetry": "B1u", "allowed_in": "infrared", "gruneisen_parameter": 1.6, "slope_cm-1_per_GPa": 1.1, "kinetic_energy_and_motion": "Hf 86%"}, {"frequency_cm-1": 134, "symmetry": "Ag", "allowed_in": "Raman", "gruneisen_parameter": 1.3, "slope_cm-1_per_GPa": 0.9, "kinetic_energy_and_motion": "Hf 89%"}, {"frequency_cm-1": 137, "symmetry": "Au", "allowed_in": "neither Raman nor infrared", "gruneisen_parameter": 1.8, "slope_cm-1_per_GPa": 1.3, "kinetic_energy_and_motion": "Hf 99%"}, {"frequency_cm-1": 148, "symmetry": "B3g", "allowed_in": "Raman", "gruneisen_parameter": 1.8, "slope_cm-1_per_GPa": 1.3, "kinetic_energy_and_motion": "Hf 100%"}, {"frequency_cm-1": 153, "symmetry": "B2g", "allowed_in": "Raman", "gruneisen_parameter": 1.8, "slope_cm-1_per_GPa": 1.4, "kinetic_energy_and_motion": "Hf 99%"}, {"frequency_cm-1": 192, "symmetry": "B3u", "allowed_in": "infrared", "gruneisen_parameter": 1.72, "slope_cm-1_per_GPa": 1.7, "kinetic_energy_and_motion": "V 61%, Hf 26%"}, {"frequency_cm-1": 200, "symmetry": "Au", "allowed_in": "neither Raman nor infrared", "gruneisen_parameter": 1.59, "slope_cm-1_per_GPa": 1.6, "kinetic_energy_and_motion": "V 89%"}, {"frequency_cm-1": 206, "symmetry": "B1u", "allowed_in": "infrared", "gruneisen_parameter": 1.59, "slope_cm-1_per_GPa": 1.7, "kinetic_energy_and_motion": "V 45%, Hf 30%, P 25%"}, {"frequency_cm-1": 221, "symmetry": "B2u", "allowed_in": "infrared", "gruneisen_parameter": 1.69, "slope_cm-1_per_GPa": 1.9, "kinetic_energy_and_motion": "V 68%, Hf 28%"}, {"frequency_cm-1": 231, "symmetry": "B1u", "allowed_in": "infrared", "gruneisen_parameter": 1.71, "slope_cm-1_per_GPa": 2.0, "kinetic_energy_and_motion": "V 84%"}, {"frequency_cm-1": 236, "symmetry": "Ag", "allowed_in": "Raman", "gruneisen_parameter": 1.64, "slope_cm-1_per_GPa": 2.0, "kinetic_energy_and_motion": "V 59%, P 32%"}, {"frequency_cm-1": 243, "symmetry": "B3g", "allowed_in": "Raman", "gruneisen_parameter": 1.47, "slope_cm-1_per_GPa": 1.8, "kinetic_energy_and_motion": "V 75%, P 25%"}, {"frequency_cm-1": 250, "symmetry": "B1g", "allowed_in": "Raman", "gruneisen_parameter": 1.59, "slope_cm-1_per_GPa": 2.0, "kinetic_energy_and_motion": "V 89%"}, {"frequency_cm-1": 266, "symmetry": "B3u", "allowed_in": "infrared", "gruneisen_parameter": 1.93, "slope_cm-1_per_GPa": 2.6, "kinetic_energy_and_motion": "V 94%; stretches V–P"}, {"frequency_cm-1": 271, "symmetry": "Ag", "allowed_in": "Raman", "gruneisen_parameter": 1.65, "slope_cm-1_per_GPa": 2.3, "kinetic_energy_and_motion": "V 67%, P 28%"}, {"frequency_cm-1": 272, "symmetry": "B2g", "allowed_in": "Raman", "gruneisen_parameter": 1.92, "slope_cm-1_per_GPa": 2.7, "kinetic_energy_and_motion": "V 85%"}, {"frequency_cm-1": 292, "symmetry": "B2g", "allowed_in": "Raman", "gruneisen_parameter": 1.73, "slope_cm-1_per_GPa": 2.6, "kinetic_energy_and_motion": "P 54%, V 44%; stretches V–P"}, {"frequency_cm-1": 328, "symmetry": "B3u", "allowed_in": "infrared", "gruneisen_parameter": 1.77, "slope_cm-1_per_GPa": 3.0, "kinetic_energy_and_motion": "P 92%"}, {"frequency_cm-1": 343, "symmetry": "B2g", "allowed_in": "Raman", "gruneisen_parameter": 1.65, "slope_cm-1_per_GPa": 2.9, "kinetic_energy_and_motion": "V 51%, P 48%; stretches V–P"}, {"frequency_cm-1": 355, "symmetry": "B1u", "allowed_in": "infrared", "gruneisen_parameter": 1.58, "slope_cm-1_per_GPa": 2.9, "kinetic_energy_and_motion": "P 88%; stretches V–P"}, {"frequency_cm-1": 360, "symmetry": "Ag", "allowed_in": "Raman", "gruneisen_parameter": 1.67, "slope_cm-1_per_GPa": 3.1, "kinetic_energy_and_motion": "P 68%, V 28%; stretches V–P"}, {"frequency_cm-1": 371, "symmetry": "B2g", "allowed_in": "Raman", "gruneisen_parameter": 1.58, "slope_cm-1_per_GPa": 3.0, "kinetic_energy_and_motion": "P 80%, V 20%; stretches V–P"}, {"frequency_cm-1": 373, "symmetry": "Au", "allowed_in": "neither Raman nor infrared", "gruneisen_parameter": 1.52, "slope_cm-1_per_GPa": 2.9, "kinetic_energy_and_motion": "P 90%; stretches V–P"}, {"frequency_cm-1": 376, "symmetry": "B1g", "allowed_in": "Raman", "gruneisen_parameter": 1.61, "slope_cm-1_per_GPa": 3.1, "kinetic_energy_and_motion": "P 84%; stretches V–P"}, {"frequency_cm-1": 376, "symmetry": "B2u", "allowed_in": "infrared", "gruneisen_parameter": 1.53, "slope_cm-1_per_GPa": 3.0, "kinetic_energy_and_motion": "P 84%; stretches V–P"}, {"frequency_cm-1": 388, "symmetry": "B3g", "allowed_in": "Raman", "gruneisen_parameter": 1.54, "slope_cm-1_per_GPa": 3.1, "kinetic_energy_and_motion": "P 75%, V 25%; stretches V–P"}, {"frequency_cm-1": 390, "symmetry": "B3u", "allowed_in": "infrared", "gruneisen_parameter": 1.66, "slope_cm-1_per_GPa": 3.3, "kinetic_energy_and_motion": "P 76%, V 23%; stretches V–P"}, {"frequency_cm-1": 408, "symmetry": "B1u", "allowed_in": "infrared", "gruneisen_parameter": 1.68, "slope_cm-1_per_GPa": 3.5, "kinetic_energy_and_motion": "P 67%, V 32%; stretches V–P"}, {"frequency_cm-1": 408, "symmetry": "Ag", "allowed_in": "Raman", "gruneisen_parameter": 1.75, "slope_cm-1_per_GPa": 3.7, "kinetic_energy_and_motion": "P 58%, V 41%; stretches V–P"}], "bulk_modulus_GPa": 195, "percent_change_of_axes_for_1_percent_of_volume": {"a": 0.31, "b": 0.35, "c": 0.35}}, "structure": {"cell": {"a": 6.556, "b": 3.468, "c": 7.838}, "sites": [["Hf", "4c", 0.0411, 0.25, 0.1684], ["V", "4c", 0.13, 0.25, 0.5577], ["P", "4c", 0.2601, 0.25, 0.8619]], "relaxed_in": "r²SCAN", "starting_structure": "a calculated one from the Materials Project"}, "ground_state": {"method": "r²SCAN", "program": "dft", "energy_above_hull_meV_per_atom": 0, "magnetic_order": "none"}, "notes_on_the_results": {"notes": ["If it's really a metal, free electrons largely hide the infrared lines.", "A separate calculation of its harmonic spectrum, by frozen waves, found no imaginary mode at its own wavevectors."]}, "run_times": {"this_property": ["r²SCAN relaxation in a fixed cell, 6 runs (12 atoms, 480 k-points): from 10 s (2 steps) to 35 s (3 steps) on 16 vCPUs, summing to 2.3 min.", "r²SCAN DFPT Γ-point phonons with their ground state, 3 runs (12 atoms, 480 k-points): 53 to 62 min each on 16 vCPUs (Intel Xeon), summing to 2.9 h.", "Together these used 47 vCPU-hours."]}}